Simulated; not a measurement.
{"formula": "ErLu2N3", "space_group": "P-3m1", "property": "effective masses", "method": {"name": "r²SCAN without spin–orbit coupling or phonons, as the bare bands' conductivity masses, averaged over each edge's carriers at 300 K", "program": "Our DFT code and BoltzTraP2 26.3.1"}, "notes": ["A carrier's mass is the harmonic mean over directions.", "The distance to the next band is the least at one k-point, among the states within 0.1 eV of the edge.", "Real 4f levels, which are left out, can lie within the gap, and then take the place of a band edge.", "The remaining notes are on the crystal's structure and ground state.", "Er is calculated as trivalent, with its 4f electrons held in the core, so their moment and levels are left out. Its PAW file is pslibrary's, regenerated with an added f projector that was set by agreement with VASP."], "caution": "Some of these results are doubtful; see the notes after them.", "values": {"electron_mass_mₑ": 0.18, "electron_density_of_states_mass_mₑ": 0.54, "effective_density_of_conduction_states_at_300_K_per_cm3": 1e+19, "conduction_bottom_at": "M", "distance_to_the_next_conduction_band_eV": 3.69, "hole_mass_mₑ": 0.47, "hole_masses_by_direction_mₑ": {"in the ab plane": 0.46, "along c": 0.47}, "hole_density_of_states_mass_mₑ": 1.1, "effective_density_of_valence_states_at_300_K_per_cm3": 2.8e+19, "valence_top_at": "Γ", "distance_to_the_next_valence_band_eV": 0.0}, "structure": {"cell": {"a": 3.369, "c": 8.251}, "sites": [["Er", "1a", 0, 0, 0], ["Lu", "2d", "1/3", "2/3", 0.3347], ["N", "1b", 0, 0, 0.5], ["N", "2d", "1/3", "2/3", 0.8306]], "relaxed_in": "r²SCAN", "starting_structure": "a calculated one from the Open Quantum Materials Database"}, "ground_state": {"method": "r²SCAN", "program": "our DFT code", "energy_above_hull_meV_per_atom": 2, "magnetic_order_without_4f_moments": "none"}, "notes_on_the_results": {"notes": ["Three bands meet at the valence top, to within 5 meV.", "The gap of these bands, 0.28 eV, is well under HSE06's, 0.88, so a light band's mass is probably too light.", "The remaining notes are on the crystal's structure and ground state.", "In r²SCAN, a gap as narrow as this crystal's is often half the real one, or less."], "on_the_method": {"known_error": "These bands' gap is far from HSE06's, which our tests don't cover, and a light band's mass can then be off by a factor of two or more."}}, "run_times": {"this_property": ["Our DFT code, r²SCAN single point with band energies, 6 runs (6 atoms, 243 k-points): from 10 s (bands at 69 k-points) to 14 s (bands at 320 k-points) on 4 vCPUs (Intel Xeon), summing to 75 s.", "BoltzTraP2, band interpolation and Boltzmann transport (6 atoms, 4 bands, 732 irreducible k-points): 51 s on 4 vCPUs (AMD EPYC).", "Together these used 8.4 vCPU-minutes."]}}